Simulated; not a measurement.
{"formula": "SrSiO3", "space_group": "P-1", "property": "self-trapping of a carrier as a small polaron", "of": {"carrier": "electron"}, "method": {"name": "r²SCAN supercell at one k-point, searched from several distortions in PBEsol, with the carrier's self-interaction avoided by taking its energy from an orbital of the distorted, neutral cell and its forces from a run with a twentieth of it, and corrected for the cell's size", "program": "VASP 6.6.1, with our DFT code for the permittivities, and pydefect 0.10.1 for the correction", "known_error": "In 34 cases in oxides and halides, of which only three were free holes, it agreed with measurement on whether a carrier traps itself."}, "notes": ["A starting distortion around a single atom was calculated for Sr, and for no other element.", "Only a few of the crystal's bonds and sites were distorted, so a trap elsewhere isn't ruled out.", "The remaining notes are on the crystal's structure and ground state.", "A real form can lie above another if it is made at high pressure or temperature. DFT can also misrank two forms, as r²SCAN puts rutile above anatase, and hcp Co above bcc.", "The gap in r²SCAN is typically 20 to 30% too narrow, by our tests."], "caution": "Some of these results are doubtful; see the notes after them.", "values": {"trapping_energy_eV": 0.0}, "structure": {"cell": {"a": 6.944, "b": 6.957, "c": 9.705, "alpha": 69.54, "beta": 83.24, "gamma": 75.49}, "sites": [["Sr", "2i", 0.0789, 0.4124, 0.3373], ["Sr", "2i", 0.2402, 0.251, 0.9976], ["Sr", "2i", 0.4127, 0.7704, 0.349], ["Si", "2i", 0.0445, 0.0179, 0.7044], ["Si", "2i", 0.2691, 0.7698, 0.9786], ["Si", "2i", 0.3849, 0.6636, 0.7071], ["O", "2i", 0.0318, 0.7413, 0.3943], ["O", "2i", 0.1335, 0.6034, 0.0554], ["O", "2i", 0.1363, 0.1009, 0.2611], ["O", "2i", 0.1373, 0.9937, 0.862], ["O", "2i", 0.2342, 0.8939, 0.622], ["O", "2i", 0.2731, 0.4756, 0.7377], ["O", "2i", 0.3822, 0.8371, 0.0824], ["O", "2i", 0.4254, 0.3718, 0.4004], ["O", "2i", 0.4403, 0.6866, 0.8612]], "relaxed_in": "r²SCAN", "starting_structure": "a calculated one from the Materials Project"}, "ground_state": {"method": "r²SCAN", "program": "our DFT code", "energy_above_hull_meV_per_atom": 16, "magnetic_order": "none"}, "notes_on_the_results": {"notes": ["The supercell has 90 atoms, and its images lie 11.0 Å apart. In that cell, at one mean-value k-point, away from Γ, VASP relaxed four starting distortions with PBEsol, in which none bound the electron, and then the likeliest of them with r²SCAN. In r²SCAN, at that k-point, the undistorted cell's lowest empty orbital is 58% on O, 32% on Sr and 10% on Si, counting only what lies within spheres about the atoms, which would miss much of it if it is s-like.", "No self-trapped electron was found. Held on a single Sr (one with 7 O neighbours), it costs 0.10 eV more than a free electron at the conduction-band bottom, and is on the verge of spreading out. So the trapping energy is given as 0, though that cost is within this method's error. A large polaron, wider than the cell, isn't ruled out.", "The remaining notes are on the crystal's structure and ground state.", "The crystal lies 16 meV per atom above another structure of this formula, a measured one (COD 2006166) in space group C2/c."]}, "run_times": {"this_property": ["Our DFT code, r²SCAN single point (30 atoms, 24 k-points): 8 s on 16 vCPUs (AMD EPYC).", "Our DFT code, r²SCAN DFPT Γ-point phonons, permittivity and Born charges with their ground state (30 atoms, 24 k-points, further k-points of its own for the field's response): 94 s on 16 vCPUs (AMD EPYC).", "pydefect, finite-size charge corrections: 5 s on 4 vCPUs (AMD EPYC)."]}}